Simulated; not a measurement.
{"formula": "RbNa2Cu3As2", "space_group": "R-3m", "property": "refractive index and optical absorption", "method": {"name": "r²SCAN by independent particles, moved to HSE06's gap, without excitons, local fields, phonons or spin–orbit coupling", "program": "dft", "known_error": "In our tests on 54 crystals with direct gaps over 1.2 eV, it missed the refractive index measured below the gap by 3% on average, while Abbe numbers were about a quarter too high, and absorption near the edge was often only half the measured."}, "notes": ["The onsets share the error of HSE06's gap. In our tests on 80 compounds of Cu or Ag, HSE06 missed the measured gap by 0.35 eV on average, and was usually too narrow.", "Coordinates of k are in the reciprocal axes of the conventional cell."], "caution": "Some of these results are doubtful; see the notes after them.", "structure": {"cell": {"a": 5.352, "c": 20.884}, "sites": [["Rb", "3a", 0, 0, 0], ["Na", "6c", 0, 0, 0.4173], ["Cu", "9d", 0.5, 0, 0.5], ["As", "6c", 0, 0, 0.2512]], "relaxed_in": "r²SCAN", "starting_structure": "a calculated one, made by putting other elements into a structure from the Materials Project or the Crystallography Open Database and relaxing it with the learned potential PET-OMat"}, "values": {"refractive_index_at_long_wavelengths": 3.04, "electronic_permittivity": 9.24, "refractive_index_at_589_nm": 4.3, "refractive_index_at_589_nm_by_polarisation": {"across c": 4.77, "along c": 3.24}, "birefringence_at_long_wavelengths": 0.38, "birefringence_at_589_nm": 1.526, "abbe_number": null, "onset_of_direct_absorption_at_1_per_μm_eV": 1.22, "onset_above_band_gap_eV": 0.01, "onset_of_direct_absorption_at_10_per_μm_eV": 1.91, "direct_absorption_at_589_nm_per_μm": 18, "efficiency_of_an_ideal_solar_cell_0.5_μm_thick_by_direct_absorption_percent": 32.6}, "ground_state": {"method": "r²SCAN", "program": "dft", "energy_above_hull_meV_per_atom": 0, "magnetic_order": "none"}, "notes_on_the_results": {"notes": ["Every transition is moved up by 0.57 eV, which makes the least direct gap 1.21 eV, as in HSE06. That is also its band gap.", "The transition across r²SCAN's least direct gap, at the zone-boundary point k = (0, 0, 1.5), is allowed: its Kane energy 2|p|²/m is 3.04 eV, as a mean over polarisations (4.6 across c and 0.00 along c). That is summed over the 2 transitions within about 0.03 eV of the lowest.", "Some polarisation reaches 1 per μm at 1.21 eV, and at 2.21 eV all of them do, a spread of 0.99 eV. By axis, it is first reached at 1.21 eV across c and 2.21 eV along c.", "Up to 8 eV, the mean ε₂, smoothed by 0.1 eV, has peaks of 10 at 2.3 eV, 11 at 3.2 eV and 11 at 4.1 eV.", "Light of 589 nm lies above the direct gap, so the index there is the real part of a complex one, which we haven't tested and which can change fast with the wavelength. The mean index doesn't rise from 656 nm to 486, where it is 3.65 and 3.45, so it has no Abbe number.", "Sunlight (AM1.5G) offers 39.3 mA/cm² above the band gap of 1.21 eV, of which a film 500 nm thick on a mirror, with no reflection at its front, absorbs 38.6. With only the radiative loss of a perfect absorber with that gap, a film's efficiency would be 32.6%.", "Spin–orbit coupling, which is left out, narrows the band gap by 0.05 eV, and may move the onsets by as much.", "The remaining notes are on the crystal's structure and ground state.", "At its size, the gap in r²SCAN is typically 20 to 40% too narrow, by our tests, and can be under half the real one."]}, "run_times": {"this_property": ["HSE06 single point with band energies (8 atoms, 108 k-points, bands at 1 k-point): 36 s on 16 vCPUs (Intel Xeon).", "r²SCAN single point with independent-particle optics (8 atoms, 196 k-points, 91 bands, k·p interpolation between the k-points): 63 s on 4 vCPUs (Intel Xeon).", "r²SCAN single point with independent-particle optics (8 atoms, 196 k-points, 1 k-point for the optics, 13 empty bands): 20 s on 4 vCPUs (Intel Xeon).", "Together these used 15 vCPU-minutes."]}}